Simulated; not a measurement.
{"formula": "Sr2B2O5", "space_group": "P2_1/c", "property": "Seebeck coefficient against doping and temperature", "of": {"carriers": "electrons"}, "method": {"name": "Boltzmann equation at a constant relaxation time, on HSE06's bands with spin–orbit coupling, as our own script fitted them to its levels and r²SCAN's", "program": "The DFT code and BoltzTraP2 26.3.1", "known_error": "In our only tests with gaps over 1 eV in r²SCAN, on three oxides and TiCoSb, whose gaps reach 2.2 eV, it fell short of all 14 measured coefficients, typically by a third. Our checks add no k-points between the lines that a note describes, so a value can occasionally be off by several times what they show, above all where many bands cross near an edge, as in a supercell."}, "notes": ["Each mass is that of one parabolic band with as many electrons and the same conductivity or Seebeck coefficient.", "The values without an axis are for grains of all orientations side by side. In so low a symmetry the axes are the conductivity's principal ones, which are found anew at each doping and temperature.", "While one sign of carrier conducts, the coefficient depends on how the relaxation time changes with energy, and not on its length. The second set of values has scattering in proportion to the density of states, which in doped crystals missed measurements by more, nearly always falling short, and sometimes had the wrong sign.", "The highest power factor is sought among the dopings of 10¹⁷ to 10²¹ per cm³ that give the coefficient the carriers' own sign, and leave the Fermi level within 0.5 eV of the gap.", "Doping only moves the Fermi level in the static crystal's bands, which is crude at 10²¹ per cm³. Phonon drag and polarons are left out, and whether the crystal can be so doped or so heated isn't calculated.", "The remaining notes are on the crystal's structure and ground state.", "The gap in r²SCAN is typically 20 to 30% too narrow, by our tests."], "caution": "Some of these results are doubtful; see the notes after them.", "structure": {"cell": {"a": 7.768, "b": 5.337, "c": 11.877, "beta": 92.86}, "sites": [["Sr", "4e", 0.1186, 0.0459, 0.368], ["Sr", "4e", 0.376, 0.5883, 0.1604], ["B", "4e", 0.1602, 0.0451, 0.0837], ["B", "4e", 0.34, 0.5695, 0.4046], ["O", "4e", 0.0989, 0.5963, 0.6682], ["O", "4e", 0.1461, 0.2029, 0.5718], ["O", "4e", 0.2521, 0.6044, 0.5055], ["O", "4e", 0.3568, 0.1542, 0.8534], ["O", "4e", 0.3932, 0.7133, 0.8577]], "relaxed_in": "r²SCAN", "starting_structure": "a measured one from the Crystallography Open Database"}, "values": {"net_doping_per_cm3": [1e+18, 1e+19, 1e+20, 1e+21], "seebeck_coefficient_microvolt_per_K": {"300 K": [-404, -213, -69, null], "600 K": [-494, -299, -124, null], "900 K": [-547, -350, -166, null]}, "seebeck_coefficient_with_scattering_by_density_of_states_microvolt_per_K": {"300 K": [-359, -173, -45, null], "600 K": [-447, -253, -88, null], "900 K": [-498, -302, -123, null]}, "seebeck_coefficient_by_axis_microvolt_per_K": {"best conducting": {"300 K": [-404, -213, -69, null], "600 K": [-494, -299, -124, null], "900 K": [-547, -350, -166, null]}, "second": {"300 K": [-404, -213, -69, null], "600 K": [-494, -298, -124, null], "900 K": [-547, -350, -166, null]}, "third": {"300 K": [-404, -213, -69, null], "600 K": [-494, -299, -124, null], "900 K": [-548, -351, -167, null]}}, "conductivity_over_relaxation_time_1e18_per_ohm_m_s": {"300 K": [0.056, 0.56, 5.4, null], "600 K": [0.055, 0.54, 5.3, null], "900 K": [0.053, 0.53, 5.2, null]}, "conductivity_over_relaxation_time_by_axis_1e18_per_ohm_m_s": {"best conducting": {"300 K": [0.065, 0.65, 6.2, null], "600 K": [0.063, 0.63, 6.1, null], "900 K": [0.062, 0.61, 6.0, null]}, "second": {"300 K": [0.055, 0.54, 5.2, null], "600 K": [0.053, 0.53, 5.1, null], "900 K": [0.052, 0.52, 5.0, null]}, "third": {"300 K": [0.049, 0.48, 4.7, null], "600 K": [0.047, 0.47, 4.6, null], "900 K": [0.046, 0.46, 4.5, null]}}, "fermi_level_above_the_conduction_band_bottom_eV": {"300 K": [-0.06, 0.01, 0.15, null], "600 K": [-0.17, -0.04, 0.14, null], "900 K": [-0.3, -0.12, 0.11, null]}, "conductivity_mass_in_electron_masses": {"300 K": [0.5, 0.51, 0.52, null], "600 K": [0.52, 0.52, 0.53, null], "900 K": [0.53, 0.53, 0.54, null]}, "seebeck_mass_in_electron_masses": {"300 K": [0.5, 0.5, 0.51, null], "600 K": [0.5, 0.5, 0.51, null], "900 K": [0.51, 0.51, 0.51, null]}, "highest_power_factor_over_relaxation_time_1e10_W_per_m_K2_s": {"300 K": 3.0, "600 K": 8.2, "900 K": 15}, "doping_at_that_power_factor_per_cm3": {"300 K": 3e+19, "600 K": 9e+19, "900 K": 2e+20}, "seebeck_coefficient_at_that_power_factor_microvolt_per_K": {"300 K": -130, "600 K": -134, "900 K": -137}, "gap_of_these_bands_eV": 6.09}, "ground_state": {"method": "r²SCAN", "program": "dft", "energy_above_hull_meV_per_atom": 3, "magnetic_order": "none"}, "notes_on_the_results": {"notes": ["The bands are r²SCAN's, corrected by a fit to HSE06's own levels at 36 k-points. Near the edges the fit misses a point that is left out of it by about 2 meV, on average.", "The bands have a gap of 6.09 eV, against a gap of 4.95 eV in r²SCAN with spin–orbit coupling.", "Within 0.3 eV of their bottom, the conduction bands have minima at Γ (one valley).", "The sums count the calculated bands' states within 1.2 eV of the band edges, with BoltzTraP2's limit on the Fermi function's argument (fd._FD_XMAX) set to 60. For the second set, our script finds the mean squared velocity at each energy in bins of 0.005 meV, on up to eight randomly shifted k-meshes.", "BoltzTraP2 interpolated the bands from 595 k-points that symmetry leaves distinct, and misses further points near the edges by about 1 meV. The crystal's lattice planes lie up to 11.9 Å apart, so each k-point near a band edge was put on a line of 16 across the zone, at right angles to those planes. As a check, the sums were repeated with lines of half as many, and with a Fourier series that is smoother from one line to the next, each time with other random shifts. That changes the given tables of Seebeck coefficients and conductivities by 1% or less, with a coefficient's size taken as at least 86 μV/K and at most 500.", "A null Seebeck coefficient at one doping is where the Fermi level would lie over 0.5 eV beyond the gap, which wasn't calculated.", "The remaining notes are on the crystal's structure and ground state.", "Learned potentials relaxed some other structures of this formula and put them higher, and DFT didn't calculate them, so one may still be lower."]}, "run_times": {"this_property": ["r²SCAN+SOC single point with band energies, 5 runs (36 atoms, 24 k-points): from 25 s (bands at 6 k-points) to 64 s (bands at 42 k-points) on 16 vCPUs, summing to 4.2 min.", "Gaussian-process model of a hybrid's correction to the bands, 3 runs: 1 to 2 s each on 4 vCPUs (AMD EPYC), summing to 5 s.", "HSE06+SOC single point with band energies, 5 runs (36 atoms, 12 k-points, bands at 6 k-points, light settings): 93 s to 1.7 min each on 32 vCPUs (AMD EPYC), summing to 8.2 min.", "r²SCAN+SOC single point with band energies, 7 runs (36 atoms, 24 k-points): from 89 s to 2.1 min (both of those: bands at 68 k-points) on 16 vCPUs (Intel Xeon), summing to 13 min.", "BoltzTraP2, band interpolation and Boltzmann transport, 3 runs (36 atoms, 24 bands): from 28 s (301 irreducible k-points) to 37 s (595 irreducible k-points) on 4 vCPUs (AMD EPYC), summing to 98 s.", "BoltzTraP2, band interpolation and search for valleys (36 atoms, 24 bands, 124 irreducible k-points): 4 s on 4 vCPUs (AMD EPYC).", "Together these used 9.0 vCPU-hours."]}}